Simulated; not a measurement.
{"formula": "Sr5Ca6", "space_group": "Immm", "property": "orbital make-up of the electronic states", "method": {"name": "r²SCAN, with Löwdin's projections of the states", "program": "our DFT code", "known_error": "In our tests on 61 crystals, our DFT code and VASP agreed within 0.05 eV on a centre and 1 point on a share nine times in ten, but another choice of orbitals often changes a share by 10 to 60% of itself, and typically moves a centre by 0.1 eV, or by 0.3 for an early metal's d and 0.7 for a metal's p."}, "notes": ["Our DFT code projects the states on free atoms' orbitals, made orthogonal by Löwdin's method, and our own script averages over energy, so counts and shares are approximate."], "caution": "The crystal's structure or ground state is in some doubt; see the notes after the results.", "values": {"shares_at_the_fermi_level_percent": null}, "structure": {"cell": {"a": 6.505, "b": 9.806, "c": 17.359}, "sites": [["Sr", "2a", 0, 0, 0], ["Sr", "4i", 0, 0, 0.2897], ["Sr", "4j", 0.5, 0, 0.1503], ["Ca", "4h", 0, 0.1924, 0.5], ["Ca", "8l", 0, 0.3099, 0.1274]], "relaxed_in": "r²SCAN", "starting_structure": "a calculated one from the Alexandria database"}, "ground_state": {"method": "r²SCAN", "program": "our DFT code", "energy_above_hull_meV_per_atom": 93, "magnetic_order": "ferrimagnetic"}, "notes_on_the_results": {"notes": ["This analysis names no shell of its elements.", "A run for this analysis departs from the ground state's: a moment differs by 0.16 μB. So one of the two isn't converged, or they are in different states. For that reason its figures, which follow, don't count as the crystal's values. States at the Fermi level, per eV and per atom of each element: Sr 4d 0.805 and Ca 3d 0.487. So the states there are 42% Sr 4d, 31% Ca 3d and 27% in other orbitals. The d shells of Sr and Ca are wide enough to take in part of their neighbours' states, so their shares can be too high. All the states, of both spins, per eV and atom: 0.862 at the Fermi level. Below it they average 1.031 over 0.3 eV and 0.817 over 1.5 eV, and above it 1.867 and 1.537. Averaged over about 0.1 eV, the curve that gives those means has 1.387 at its own Fermi level, so the figures at the Fermi level depend much on how the states are smeared and sampled. Within 1.5 eV of the Fermi level, and averaged over about 0.1 eV, that density is highest (2.10) at +0.25 eV. It is lowest (0.55) at the lower end of that range.", "The remaining notes are on the crystal's structure and ground state.", "DFT often gives a metal weak moments that the real one lacks, so this one's may not be real."]}, "run_times": {"this_property": ["Our DFT code, r²SCAN single point with density of states, 4 runs (11 atoms, 11×11×11 k-mesh for the density of states, spin-polarised): from 7.3 min (6×6×6 k-mesh) to 12 min (9×9×9 k-mesh) on 16 vCPUs (Intel Xeon), summing to 38 min."]}}